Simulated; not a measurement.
{"series": "Core levels after adsorption of water and the alcohols, ROH, on bare anatase TiO₂(101)", "what_changes": "the group R", "about": "These values are gathered from the members' own records, and the series may have further members that aren't given here. A pair of members is compared in the methods that have both. The methods disagree on it if two put it in opposite orders, each by more than any stated margin, and it's otherwise too close to tell if one is within that margin. Signs are counted likewise. A percentage is null where the mean size is within the margin. Agreement between methods doesn't show that they're right.", "quantities": [{"quantity": "O 1s binding energy from the clean face's vacuum level, in eV", "methods_and_checks": ["Plane-wave PAW DFT in VASP 6.6.1, as the difference of total energies with and without a core hole, corrected on a surface for the hole's periodic images. Each functional takes the same structure, which r²SCAN+rVV10 in our DFT code relaxed, mostly from a learned potential's proposal. Each element's binding energies are tied to one measured line, so the functionals' agreement on their size shows little, and it's their changes between members that test them. The runs have a frozen core, and on our test molecules r²SCAN's 2p shifts of Al, Si, P and S were on average 6 to 7% larger than all-electron PySCF's, by up to 0.6 eV, and some metals' were off by as large a share or more. A small shift whose initial- and final-state parts nearly cancel can be off by a larger one. A member with unlike atoms of an element gives the sort that its note names. Unless the quantity names an element, that atom can be of another element from one member to the next, as the one that binds comes first. Outside metals each face has its own zero, its vacuum level, so a change of binding energy between faces includes that of their potentials, and spectra wouldn't show it as it stands. Members can differ in their site and coverage, and their own records have the known errors."], "members": [{"member": "H2O", "note": "1s of O in H2O, bonded to 2 H, and to Ti of the surface", "r²SCAN": 539.38, "HSE06": 539.45, "PBEsol": 539.23}, {"member": "MeOH", "note": "1s of O in MeOH, bonded to H and C, and to Ti of the surface", "r²SCAN": 539.22, "HSE06": 539.29, "PBEsol": 539.19}, {"member": "EtOH", "note": "1s of O in EtOH, bonded to H and C, and to Ti of the surface", "r²SCAN": 538.86, "HSE06": 538.92, "PBEsol": 538.82}, {"member": "iPrOH", "note": "1s of O in iPrOH, bonded to H and C, and to Ti of the surface", "r²SCAN": 538.65, "HSE06": 538.72, "PBEsol": 538.62}], "agreement": {"margin": 0.1, "all methods": {"on_each_member's_sign": {"agree": 4, "disagree": 0}, "on_each_pair's_order": {"agree": 5, "disagree": 0, "too_close_to_tell": 1}}, "HSE06 against r²SCAN": {"on_each_member's_sign": {"agree": 4, "disagree": 0}, "on_each_pair's_order": {"agree": 6, "disagree": 0}, "mean_difference": 0.0675, "mean_absolute_difference_as_percent_of_the_mean_size": 0.0, "mean_absolute_difference_in_changes_between_members_as_percent_of_their_mean_size": 1.2}, "PBEsol against r²SCAN": {"on_each_member's_sign": {"agree": 4, "disagree": 0}, "on_each_pair's_order": {"agree": 5, "disagree": 0, "too_close_to_tell": 1}, "mean_difference": -0.0625, "mean_absolute_difference_as_percent_of_the_mean_size": 0.0, "mean_absolute_difference_in_changes_between_members_as_percent_of_their_mean_size": 14.5}}}, {"quantity": "shift of the named atom's line from the free molecule's, in eV", "methods_and_checks": ["Plane-wave PAW DFT in VASP 6.6.1, as the difference of total energies with and without a core hole, corrected on a surface for the hole's periodic images. Each functional takes the same structure, which r²SCAN+rVV10 in our DFT code relaxed, mostly from a learned potential's proposal. Each element's binding energies are tied to one measured line, so the functionals' agreement on their size shows little, and it's their changes between members that test them. The runs have a frozen core, and on our test molecules r²SCAN's 2p shifts of Al, Si, P and S were on average 6 to 7% larger than all-electron PySCF's, by up to 0.6 eV, and some metals' were off by as large a share or more. A small shift whose initial- and final-state parts nearly cancel can be off by a larger one. A member with unlike atoms of an element gives the sort that its note names. Unless the quantity names an element, that atom can be of another element from one member to the next, as the one that binds comes first. Outside metals each face has its own zero, its vacuum level, so a change of binding energy between faces includes that of their potentials, and spectra wouldn't show it as it stands. Members can differ in their site and coverage, and their own records have the known errors."], "members": [{"member": "H2O", "note": "1s of O in H2O, bonded to 2 H, and to Ti of the surface; counted from free H2O's O bonded to 2 H", "r²SCAN": -0.52, "HSE06": -0.45, "PBEsol": -0.67}, {"member": "MeOH", "note": "1s of O in MeOH, bonded to H and C, and to Ti of the surface; counted from free MeOH's O bonded to H and C", "r²SCAN": 0.12, "HSE06": 0.19, "PBEsol": 0.01}, {"member": "EtOH", "note": "1s of O in EtOH, bonded to H and C, and to Ti of the surface; counted from free EtOH's O bonded to H and C", "r²SCAN": 0.09, "HSE06": 0.16, "PBEsol": -0.02}, {"member": "iPrOH", "note": "1s of O in iPrOH, bonded to H and C, and to Ti of the surface; counted from free iPrOH's O bonded to H and C", "r²SCAN": 0.16, "HSE06": 0.23, "PBEsol": 0.05}], "agreement": {"margin": 0.1, "all methods": {"on_each_member's_sign": {"agree": 1, "disagree": 0, "too_close_to_tell": 3}, "on_each_pair's_order": {"agree": 3, "disagree": 0, "too_close_to_tell": 3}}, "HSE06 against r²SCAN": {"on_each_member's_sign": {"agree": 3, "disagree": 0, "too_close_to_tell": 1}, "on_each_pair's_order": {"agree": 3, "disagree": 0, "too_close_to_tell": 3}, "mean_difference": 0.07, "mean_absolute_difference_as_percent_of_the_mean_size": 31.5, "mean_absolute_difference_in_changes_between_members_as_percent_of_their_mean_size": 0.0}, "PBEsol against r²SCAN": {"on_each_member's_sign": {"agree": 1, "disagree": 0, "too_close_to_tell": 3}, "on_each_pair's_order": {"agree": 3, "disagree": 0, "too_close_to_tell": 3}, "mean_difference": -0.12, "mean_absolute_difference_as_percent_of_the_mean_size": 53.9, "mean_absolute_difference_in_changes_between_members_as_percent_of_their_mean_size": 5.8}}}, {"quantity": "shift from the substrate's own line, of a surface atom that the species has changed, in eV", "methods_and_checks": ["Plane-wave PAW DFT in VASP 6.6.1, as the difference of total energies with and without a core hole, corrected on a surface for the hole's periodic images. Each functional takes the same structure, which r²SCAN+rVV10 in our DFT code relaxed, mostly from a learned potential's proposal. Each element's binding energies are tied to one measured line, so the functionals' agreement on their size shows little, and it's their changes between members that test them. The runs have a frozen core, and on our test molecules r²SCAN's 2p shifts of Al, Si, P and S were on average 6 to 7% larger than all-electron PySCF's, by up to 0.6 eV, and some metals' were off by as large a share or more. A small shift whose initial- and final-state parts nearly cancel can be off by a larger one. A member with unlike atoms of an element gives the sort that its note names. Unless the quantity names an element, that atom can be of another element from one member to the next, as the one that binds comes first. Outside metals each face has its own zero, its vacuum level, so a change of binding energy between faces includes that of their potentials, and spectra wouldn't show it as it stands. Members can differ in their site and coverage, and their own records have the known errors."], "members": [{"member": "H2O", "note": "2p3/2 of surface Ti bonded to 5 O, and to O of the species", "r²SCAN": 0.07, "HSE06": 0.05, "PBEsol": 0.07}, {"member": "MeOH", "note": "2p3/2 of surface Ti bonded to 5 O, and to O of the species", "r²SCAN": 0.04, "HSE06": 0.02, "PBEsol": 0.04}, {"member": "EtOH", "note": "2p3/2 of surface Ti bonded to 5 O, and to O of the species", "r²SCAN": 0.05, "HSE06": 0.03, "PBEsol": 0.04}, {"member": "iPrOH", "note": "2p3/2 of surface Ti bonded to 5 O, and to O of the species", "r²SCAN": 0.04, "HSE06": 0.03, "PBEsol": 0.04}], "agreement": {"margin": 0.1, "all methods": {"on_each_member's_sign": {"agree": 0, "disagree": 0, "too_close_to_tell": 4}, "on_each_pair's_order": {"agree": 0, "disagree": 0, "too_close_to_tell": 6}}, "HSE06 against r²SCAN": {"on_each_member's_sign": {"agree": 0, "disagree": 0, "too_close_to_tell": 4}, "on_each_pair's_order": {"agree": 0, "disagree": 0, "too_close_to_tell": 6}, "mean_difference": -0.0175, "mean_absolute_difference_as_percent_of_the_mean_size": null, "mean_absolute_difference_in_changes_between_members_as_percent_of_their_mean_size": null}, "PBEsol against r²SCAN": {"on_each_member's_sign": {"agree": 0, "disagree": 0, "too_close_to_tell": 4}, "on_each_pair's_order": {"agree": 0, "disagree": 0, "too_close_to_tell": 6}, "mean_difference": -0.0025, "mean_absolute_difference_as_percent_of_the_mean_size": null, "mean_absolute_difference_in_changes_between_members_as_percent_of_their_mean_size": null}}}, {"quantity": "C 1s binding energy from the clean face's vacuum level, in eV", "methods_and_checks": ["Plane-wave PAW DFT in VASP 6.6.1, as the difference of total energies with and without a core hole, corrected on a surface for the hole's periodic images. Each functional takes the same structure, which r²SCAN+rVV10 in our DFT code relaxed, mostly from a learned potential's proposal. Each element's binding energies are tied to one measured line, so the functionals' agreement on their size shows little, and it's their changes between members that test them. The runs have a frozen core, and on our test molecules r²SCAN's 2p shifts of Al, Si, P and S were on average 6 to 7% larger than all-electron PySCF's, by up to 0.6 eV, and some metals' were off by as large a share or more. A small shift whose initial- and final-state parts nearly cancel can be off by a larger one. A member with unlike atoms of an element gives the sort that its note names. Unless the quantity names an element, that atom can be of another element from one member to the next, as the one that binds comes first. Outside metals each face has its own zero, its vacuum level, so a change of binding energy between faces includes that of their potentials, and spectra wouldn't show it as it stands. Members can differ in their site and coverage, and their own records have the known errors."], "members": [{"member": "MeOH", "note": "1s of C in MeOH, bonded to 3 H and O", "r²SCAN": 292.32, "HSE06": 292.4, "PBEsol": 292.19}, {"member": "EtOH", "note": "1s of C in EtOH, bonded to 2 H, O and C", "r²SCAN": 292.16, "HSE06": 292.26, "PBEsol": 292.08}, {"member": "iPrOH", "note": "1s of C in iPrOH, bonded to H, O and 2 C", "r²SCAN": 292.1, "HSE06": 292.22, "PBEsol": 292.07}], "agreement": {"margin": 0.1, "all methods": {"on_each_member's_sign": {"agree": 3, "disagree": 0}, "on_each_pair's_order": {"agree": 2, "disagree": 0, "too_close_to_tell": 1}}, "HSE06 against r²SCAN": {"on_each_member's_sign": {"agree": 3, "disagree": 0}, "on_each_pair's_order": {"agree": 2, "disagree": 0, "too_close_to_tell": 1}, "mean_difference": 0.1, "mean_absolute_difference_as_percent_of_the_mean_size": 0.0, "mean_absolute_difference_in_changes_between_members_as_percent_of_their_mean_size": 18.2}, "PBEsol against r²SCAN": {"on_each_member's_sign": {"agree": 3, "disagree": 0}, "on_each_pair's_order": {"agree": 2, "disagree": 0, "too_close_to_tell": 1}, "mean_difference": -0.08, "mean_absolute_difference_as_percent_of_the_mean_size": 0.0, "mean_absolute_difference_in_changes_between_members_as_percent_of_their_mean_size": 45.5}}}]}